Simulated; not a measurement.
{"molecule": "TaH", "what": "The cross section and rate for the ionisation of tantalum monohydride by electrons, with its polarisability, in the gas", "formula": "HTa", "about": "Each species is calculated as one molecule in vacuum, in its lowest form found. Molecules are chosen to fill series, and some have never been made.", "series": ["The ions of MH, in the gas", "The ions of TaX, in the gas", "The ions of TaOₙH, in the gas", "The ions of TaHₙ, in the gas", "The ions of TaHFₙ, in the gas", "The ions of TaHClₙ, in the gas"], "method": {"structure": "The lowest form found of the neutral, a triplet, from starts that the learned potential OrbMol-v2 proposed. It was relaxed in ωB97X-D3(BJ), in PySCF.", "cross_section": "The binary-encounter-Bethe (BEB) model of Kim and Rudd (Phys. Rev. A 50, 3954), a formula with no fitted constant, on the binding and kinetic energies of Hartree–Fock orbitals from PySCF 2.15.1. Those are in def2-TZVP. The level with the largest share (77%) of the orbital that ωB97X-D3(BJ)'s ion lacks is moved to ωB97M-V's vertical ionisation energy, as is any that lies above that, and the others keep Hartree–Fock's energies, which are often too deep. The rates depend strongly on those levels, so they're rougher than the peak. It's the total over all the ions that a collision gives, but leaves out excitation followed by autoionisation. Orbitals of like energies are listed together. Atoms beyond Ne have that basis uncontracted, and SBKJC core potentials, after Huo and Kim (Chem. Phys. Lett. 319, 576). Ionisation from those cores is left out.", "on_G₀W₀'s_levels": "The same sum, on ωB97X-D3(BJ)'s orbitals in that basis, with their binding energies from PySCF's G₀W₀ (density-fitted, by analytic continuation), and with no level moved. Each estimates a band of the photoelectron spectrum, without spin–orbit coupling, though beyond about 20 eV a real band often breaks up into satellites. Levels that DFT puts deeper than 40 eV only keep DFT's energies, and are marked so. A level's make-up is Löwdin's, in the free atoms' orbitals. Each spin has levels of its own, which only roughly stand for the ion's multiplets.", "dipole_and_polarisability": "ωB97M-V without its VV10 term, in PySCF, with all electrons in x2c-TZVPPall and diffuse functions. The polarisability is the electronic part alone, from the dipole in small static fields."}, "checks_against_measurements": ["On 1 measured peak cross section of a transition metal's compound, BEB on Hartree–Fock's levels is off by 0.30 Å² (2.0%), but that is too few to judge. BEB on G₀W₀'s levels is off by 9.7%.", "The rates, and the cross sections away from the peak, aren't checked.", "On 23 measured first photoelectron bands of transition metals' compounds (mostly closed shells), G₀W₀ is off by a mean of 0.25 eV (2.6%) and at most 0.7 eV, which passes the limit of 5% that was set beforehand. Their deeper levels aren't checked.", "On 16 measured polarisabilities (of hydrides, halides, three metallocenes and OsO4), ωB97M-V is off by a mean of 0.31 Å³ (3.6%), which passes the limit of 6% that was set beforehand, as do its trends. It had no case like this one, so this counts as unchecked."], "doubts": ["Some of these results are doubtful; see the notes after them."], "vertical_ionisation_energy_eV": {"ωB97M-V": 7.33, "PBE0-D3(BJ)": 7.09, "r²SCAN-D4": 7.21, "B2GP-PLYP-D3(BJ)": 7.22, "CCSD(T)": 7.32}, "Hartree–Fock_orbitals_[binding_eV,kinetic_eV,electrons]": [[6.1, 9.3, 1, "moved to the ionisation energy"], [8.5, 21.6, 1], [9.5, 40.3, 2], [12.1, 20.3, 1], [12.5, 17.2, 1], [47.3, 47.3, 3], [50.8, 46.0, 3], [86.8, 36.3, 1], [89.1, 35.5, 1]], "BEB_cross_section_Å²": {"8 eV": 0.177, "10 eV": 0.933, "12 eV": 1.85, "15 eV": 3.22, "20 eV": 4.81, "30 eV": 6.27, "50 eV": 6.77, "70 eV": 6.56, "100 eV": 5.99, "200 eV": 4.43, "500 eV": 2.49, "1000 eV": 1.49}, "its_peak": {"eV": 48, "Å²": 6.77}, "BEB_rate_coefficient_for_Maxwellian_electrons_m³_per_s": {"kT = 2 eV": {"value": 1e-15, "with_the_methods'_highest_and_lowest_ionisation_energies": [1e-15, 1.1e-15]}, "kT = 3 eV": {"value": 5.1e-15, "with_the_methods'_highest_and_lowest_ionisation_energies": [5.1e-15, 5.5e-15]}, "kT = 5 eV": {"value": 2.1e-14, "with_the_methods'_highest_and_lowest_ionisation_energies": [2.1e-14, 2.2e-14]}, "kT = 10 eV": {"value": 7.4e-14, "with_the_methods'_highest_and_lowest_ionisation_energies": [7.4e-14, 7.6e-14]}}, "on_G₀W₀'s_levels": {"G₀W₀_levels_[binding_eV,kinetic_eV,electrons,make-up]": [[6.8, 16.3, 1, "71% Ta 6s, 23% Ta 5d"], [7.8, 19.4, 1, "66% Ta 6s, 30% Ta 5d"], [7.8, 38.8, 2, "98% Ta 5d"], [11.3, 18.1, 1, "60% H 1s"], [11.5, 18.9, 1, "56% H 1s, 21% Ta 5d"], [43.9, 47.0, 3, "100% Ta 5p", "DFT's"], [45.3, 46.5, 3, "100% Ta 5p", "DFT's"], [79.1, 36.5, 2, "99% Ta 5s", "DFT's"]], "BEB_cross_section_Å²": {"8 eV": 0.379, "10 eV": 1.62, "12 eV": 2.75, "15 eV": 4.34, "20 eV": 6.07, "30 eV": 7.62, "50 eV": 8.09, "70 eV": 7.79, "100 eV": 7.07, "200 eV": 5.18, "500 eV": 2.88, "1000 eV": 1.71}, "its_peak": {"eV": 48, "Å²": 8.09}, "BEB_rate_coefficient_for_Maxwellian_electrons_m³_per_s": {"kT = 2 eV": 1.6e-15, "kT = 3 eV": 7.4e-15, "kT = 5 eV": 2.9e-14, "kT = 10 eV": 9.4e-14}, "agreement": "Its first level, at 6.81 eV, is 5% below ωB97M-V's vertical ionisation energy without its spin–orbit shift. Its peak is 20% above that on Hartree–Fock's levels, and its rate at kT = 3 eV is 47% above theirs."}, "in_ωB97M-V": {"dipole_moment_D": 1.45, "mean_polarisability_Å³": 11.5}, "atoms_in_ωB97X-D3(BJ)_Å": "Ta 0.000 0.000 0.000; H -0.977 -1.429 -0.246", "notes_on_the_results": {"doubts": ["The spin–orbit shift, which is only rough for a transition metal's ions, is 0.16 eV for the vertical ionisation energy.", "The methods disagree on the spin of TaH: the quintet is lower in PBE0-D3(BJ) and r²SCAN-D4, by up to 0.21 eV. The relaxed TaH is taken as the triplet in every method."]}, "run_times": ["ωB97X-D3(BJ) relaxations of a neutral species, with its vibrations, and its single points in four functionals and with spin–orbit coupling, and its ions at that structure, its Hartree–Fock orbitals and its dipole in small fields, in PySCF (2 atoms): 459 s on 4 vCPUs (AMD EPYC).", "ωB97X-D3(BJ) single points of a neutral and its cation, with the neutral's Hartree–Fock orbitals and G0W0 levels, in PySCF (2 atoms): 8 s on 4 vCPUs (AMD EPYC)."]}